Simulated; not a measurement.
{"formula": "MnZrNbO6", "space_group": "P4_2nm", "property": "orbital make-up of the electronic states", "method": {"name": "r²SCAN+U (U = 1.7 eV on Mn), with Löwdin's projections of the states", "program": "our DFT code", "known_error": "In our tests on eleven compounds of Cr to Ni, VASP's U, which acts on other orbitals than our DFT code's, gave the d states 1 to 9 points more of the valence edge, in one made the lowest empty state another band's, and moved the d states' centre up by up to 0.4 eV and the anion's p down by up to 0.6 in the five where those were compared, while another choice of orbitals often changes a share by 10 to 60% of itself."}, "notes": ["Our DFT code projects the states on free atoms' orbitals, made orthogonal by Löwdin's method, and our own script averages over energy, so counts and shares are approximate.", "A shell's centre is the mean energy of the middle 80% of its filled states, over all its element's atoms, and its marks are the means around their 10% and 90% points. Its count includes its share of the bonds, so a formally empty shell has one too.", "What a shell has below the lowest energy that is counted, as in the 2s bands of N, O and F, is left out, so its count can be short.", "Energies are from the valence-band top, and states are counted down to −12 eV. A shell may have gaps between its marks, so its centre is a mean and needn't be a level. Weight in a distant band can pull a mark far out, and the centre too.", "The U lowers the filled states of the shell that it acts on and raises the empty ones, so these figures depend on its size.", "The shares of the highest filled and the lowest empty state are means over any states that are degenerate with them. Those within 0.3 eV can differ, since a flatter band nearby can outweigh that state.", "The rest of the states lies in shells that aren't named, such as most elements' outer s, or in no orbital, as between the atoms. Most metals' empty p shells aren't projected on, so their neighbours' counts and shares take in part of that weight.", "The remaining notes are on the crystal's structure and ground state.", "In our tests on oxides, the gap in r²SCAN with a U missed measured ones by 0.5 eV on average, and was about as often too wide as too narrow.", "r²SCAN+U can choose the wrong magnetic order, or give one to a crystal that really has none."], "caution": "The crystal's structure or ground state is in some doubt; see the notes after the results.", "structure": {"cell": {"a": 4.797, "c": 9.214}, "sites": [["Mn", "2a", 0, 0, 0], ["Zr", "2a", 0, 0, 0.3322], ["Nb", "2a", 0, 0, 0.6651], ["O", "4c", 0.1869, 0.1869, 0.8386], ["O", "4c", 0.1896, 0.1896, 0.5119], ["O", "4c", 0.1986, 0.1986, 0.1613]], "relaxed_in": "r²SCAN+U (U = 1.7 eV on Mn)", "starting_structure": "a calculated one from the Alexandria database"}, "values": {"filled_shells": {"Mn 3d": {"electrons_per_atom": 4.9, "centre_eV": -3.75, "lower_mark_eV": -5.7, "upper_mark_eV": -0.9}, "Zr 4d": {"electrons_per_atom": 1.7, "centre_eV": -4.2, "lower_mark_eV": -5.8, "upper_mark_eV": -2.1}, "Nb 4d": {"electrons_per_atom": 2.5, "centre_eV": -4.65, "lower_mark_eV": -6.0, "upper_mark_eV": -2.5}, "O 2p": {"electrons_per_atom": 4.9, "centre_eV": -3.35, "lower_mark_eV": -5.5, "upper_mark_eV": -1.5}}, "shares_within_0.3_eV_of_the_valence_band_top_percent": {"O 2p": 43, "Mn 3d": 43, "Nb 4d": 5, "Zr 4d": 3, "the rest": 6}, "shares_within_0.3_eV_of_the_conduction_band_bottom_percent": {"Mn 3d": 50, "O 2p": 34, "Nb 4d": 6, "Zr 4d": 3, "the rest": 6}, "shares_of_the_highest_filled_state_percent": {"O 2p": 46, "Mn 3d": 42, "Zr 4d": 4, "Nb 4d": 2, "the rest": 5}, "shares_of_the_lowest_empty_state_percent": {"Mn 3d": 51, "O 2p": 32, "Nb 4d": 6, "Zr 4d": 4, "the rest": 7}}, "ground_state": {"method": "r²SCAN+U", "program": "our DFT code", "energy_above_hull_meV_per_atom": 55, "magnetic_order": "antiferromagnetic"}, "notes_on_the_results": {"notes": ["The remaining notes are on the crystal's structure and ground state.", "The electrons with a U may settle in several states, and this is the lowest that a search found in this cell."]}, "run_times": {"this_property": ["Our DFT code, r²SCAN+U single point with density of states (36 atoms, 54 k-points, 432-point k-mesh for the density of states, spin-polarised): 7.8 min on 16 vCPUs (AMD EPYC)."]}}